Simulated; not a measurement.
{"formula": "CaPd2SbH", "space_group": "Cmcm", "property": "Mössbauer parameters", "of": {"nucleus": "121Sb"}, "method": {"name": "r²SCAN", "program": "dft", "known_error": "In our tests its isomer shifts missed 16 measured ones by 0.5 mm/s on average, and its quadrupole couplings missed 83 measured ones of various elements, three of them Sb's, by 10% in the median."}, "notes": ["The parameters are for atoms at rest. Velocities are for the γ ray of 37.13 keV. The coupling is eQVzz, for the ground level's tabulated quadrupole moment Q of −543 mb (Stone, IAEA, INDC(NDS)-0833, 2021).", "The isomer shift is against InSb, from the density at the nucleus by a straight line that is fitted to the measured shifts of 16 sites. In our tests that line put InSb itself at +0.47 mm/s, and not at zero. How well it ranks similar crystals hasn't been tested.", "Spin–orbit coupling is left out, which can move the gradients at and beside Sb. In our tests it moved some heavy elements' by next to nothing, and Bi's in Bi₂Se₃ by over half."], "structure": {"cell": {"a": 4.1, "b": 11.364, "c": 7.507}, "sites": [["Ca", "4c", 0, 0.452, 0.25], ["Pd", "8f", 0, 0.1508, 0.0536], ["Sb", "4c", 0, 0.7308, 0.25], ["H", "4a", 0, 0, 0]], "relaxed_in": "r²SCAN", "starting_structure": "a calculated one from the Alexandria database"}, "values": {"sites": {"Sb": {"isomer_shift_mm_per_s": 1.78, "quadrupole_coupling_mm_per_s": -1.12, "Vzz_1e21_V_per_m2": 2.56, "asymmetry": 0.6, "Vzz_axis": "along a"}}}, "ground_state": {"method": "r²SCAN", "program": "dft", "energy_above_hull_meV_per_atom": 7, "magnetic_order": "none"}, "notes_on_the_results": {"notes": ["By Löwdin's projections, Sb's valence shell holds 1.54 s and 3.67 p electrons, of which the p orbital along the axis of Vzz holds 1.19 electrons, and the two across it 1.24 each on average. These counts move charge from anions to cations, so they compare only between sites with like neighbours, and to about 0.03 electron. In our tests an imbalance of under 0.2 electron followed the gradient poorly. In a few test crystals an s electron was worth about −19 mm/s of shift, and a p electron +1."]}, "run_times": {"this_property": ["r²SCAN single point with electric field gradients, 2 runs (10 atoms): 16 s (1,080 k-points) and 37 s (2,240 k-points) on 16 vCPUs (Intel Xeon).", "r²SCAN single point (10 atoms, 540 k-points): 43 s on 4 vCPUs (Intel Xeon).", "Together these used 17 vCPU-minutes."]}}